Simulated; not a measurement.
{"formula": "CdTe", "space_group": "P6_422", "property": "point defect", "of": {"defect": "interstitial Te"}, "method": {"name": "HSE06 supercell at one k-point, with the atoms held where r²SCAN+rVV10 left them after a search in PBEsol, and corrected for its size", "program": "VASP 6.6.1, with our DFT code for the band gap and the permittivities, and pydefect 0.10.1 for the correction"}, "notes": ["Charges from +2 to −2 were calculated, in a supercell of 54 atoms whose images lie 13.0 Å apart. There, at one mean-value k-point, away from Γ, VASP relaxed 20 defect structures with PBEsol, and then, with r²SCAN+rVV10, the best at each charge that the defect held. A relaxation stops, often at its first step in the second functional, once it is predicted to gain under 4 meV more in the first or 8 meV in the second, and that gain is counted. One that runs out of steps may have up to 50 meV left. The size correction (after Kumagai and Oba) uses a static permittivity of 17.2 to 17.9 by axis.", "Only the nearest neighbours are listed, so longer bonds may be left out.", "The remaining notes are on the crystal's structure and ground state.", "A real form can lie above another if it is made at high pressure or temperature. DFT can also misrank two forms, as r²SCAN puts rutile above anatase, and hcp Co above bcc.", "Without spin–orbit coupling, a narrow gap in r²SCAN+rVV10 of a compound of Sb, Te, Hg or Tl can be too wide as well as too narrow."], "caution": "Some of these results are doubtful; see the notes after them.", "structure": {"cell": {"a": 4.526, "c": 10.426}, "sites": [["Cd", "3c", 0.5, 0, 0], ["Te", "3d", 0.5, 0, 0.5]], "relaxed_in": "r²SCAN+rVV10", "starting_structure": "a calculated one from the Materials Project"}, "values": {"host_band_gap_eV": 0.92, "stable_charges": [2, 0], "transition_levels": [{"charges": "+2/0", "above_valence_band_eV": 0.17, "below_conduction_band_eV": 0.75}]}, "ground_state": {"method": "r²SCAN+rVV10", "program": "our DFT code", "energy_above_hull_meV_per_atom": 72, "magnetic_order": "none"}, "notes_on_the_results": {"notes": ["VASP then ran HSE06 on three of the defect's structures and on the perfect cell, with the atoms held. Those are the states that were stable in r²SCAN or might become so, and the hybrid hasn't tested any other charge. The valence-band top is the perfect cell's highest level, moved by r²SCAN's step from its k-point to the true top, and the gap of 0.9 eV is HSE06's by our DFT code. These values leave out spin–orbit coupling, which narrows the ground state's gap by 0.09 eV.", "As the Fermi level rises through the gap, the defect's charge goes from +2 to 0. (+2/0) lies 0.17 eV above the valence-band top and 0.75 eV below the conduction-band bottom. It takes more than one electron at once (negative U), and there the charge +1 lies 0.22 eV higher. No negative state was found to be stable in the gap.", "Counting from the valence-band top, the study from r²SCAN+rVV10's energies, in the same gap, has (+2/0) at 0.09 eV.", "At a charge of 0, it has 2 Te at 2.87 to 3.50 Å and 4 Cd at 2.91 to 3.11 Å, and one Te atom has moved 1.5 Å away from it. At a charge of +2, it has 3 Te at 2.82 to 2.98 Å and 2 Cd at 3.01 to 3.33 Å, and one Cd atom has moved 1.7 Å away from it.", "At a charge of +2 at least one starting structure didn't settle, or rearranged the whole cell, and is left out. That near the valence-band top, and at so high a charge, (+2/0) may not lie in the gap at all, given the error of the correction for the cell's size.", "The remaining notes are on the crystal's structure and ground state.", "The crystal's relaxation began in space group P3_121 with 6 atoms in the primitive cell, and ended within 0.03 Å of the higher symmetry of space group P6_422.", "The crystal lies 72 meV per atom above another structure of this formula, a measured one (COD 9008840) in space group F-43m."], "on_the_method": {"known_error": "This sort of defect wasn't checked systematically, but donors' levels deeper than 0.1 eV were 0.3 eV from measured ones on average, and anion vacancies' 0.5 eV."}}, "run_times": {"this_property": ["Our DFT code, r²SCAN single point, 2 runs (6 atoms): 9 s (75 k-points) and 12 s (243 k-points) on 4 vCPUs (AMD EPYC).", "Our DFT code, r²SCAN single point with band energies, 2 runs (6 atoms, 144 k-points): 11 s (bands at 6 k-points) and 19 s (bands at 70 k-points) on 4 vCPUs (AMD EPYC).", "Our DFT code, HSE06 single point with band energies (6 atoms, 72 k-points, bands at 1 k-point): 45 s on 16 vCPUs (AMD EPYC).", "Our DFT code, r²SCAN single point with band energies (6 atoms, 144 k-points, bands at 4 k-points): 11 s on 4 vCPUs (AMD EPYC).", "Our DFT code, r²SCAN DFPT Γ-point phonons, permittivity and Born charges with their ground state (6 atoms, 144 k-points, further k-points of its own for the field's response): 56 s on 16 vCPUs (AMD EPYC).", "pydefect, finite-size charge corrections, 20 runs: 2 to 3 s each on 4 vCPUs (AMD EPYC), summing to 47 s.", "Its runs, timed or not, include those on the perfect crystal, and the semilocal search for the defect's structures."]}}